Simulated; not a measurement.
{"formula": "CuSe4S2Br2", "space_group": "P-1", "property": "effective masses", "method": {"name": "r²SCAN+rVV10 without spin–orbit coupling or phonons, as the bare bands' conductivity masses, averaged over each edge's carriers at 300 K", "program": "The DFT code and BoltzTraP2 26.3.1"}, "notes": ["A carrier's mass is the harmonic mean over directions.", "The distance to the next band is the least at one k-point, among the states within 0.1 eV of the edge.", "The moments are held in their order, which a real crystal may have lost at 300 K. Another order, even of nearly the same energy, can halve or double a heavy mass.", "The remaining notes are on the crystal's structure and ground state.", "r²SCAN binds monovalent Cu in halides too weakly against divalent Cu and the metal, by 0.3 to 0.5 eV for each Cu atom in our tests against measurement. So it makes the real CuCl, CuBr and CuI unstable, and halides with less Cu too stable.", "Without a U, the gap in r²SCAN+rVV10 of a compound with moments on an open d shell can be several times too narrow.", "r²SCAN+rVV10 can choose the wrong magnetic order, or give one to a crystal that really has none."], "caution": "Some of these results are doubtful; see the notes after them.", "values": {"electron_mass_mₑ": 4.8, "electron_masses_by_direction_mₑ": {"at 19° from [10−1]": 2.8, "at 12° from [1−10]": 4.6, "at 27° from a": 19}, "electron_density_of_states_mass_mₑ": 6.8, "effective_density_of_conduction_states_at_300_K_per_cm3": 4.4e+20, "distance_to_the_next_conduction_band_of_its_spin_eV": 1.13, "hole_mass_mₑ": 3.4, "hole_masses_by_direction_mₑ": {"at 13° from the normal to the ac plane": 2.3, "at 13° from c": 4.1, "at 13° from a": 4.7}, "hole_density_of_states_mass_mₑ": 6.7, "effective_density_of_valence_states_at_300_K_per_cm3": 4.4e+20, "distance_to_the_next_valence_band_of_its_spin_eV": 0.01}, "structure": {"cell": {"a": 4.105, "b": 7.665, "c": 7.909, "alpha": 65.95, "beta": 87.22, "gamma": 83.97}, "sites": [["Cu", "1a", 0, 0, 0], ["Se", "2i", 0.1537, 0.2328, 0.4775], ["Se", "2i", 0.1634, 0.7208, 0.2792], ["S", "2i", 0.069, 0.5141, 0.7557], ["Br", "2i", 0.4351, 0.8636, 0.8565]], "relaxed_in": "r²SCAN+rVV10", "starting_structure": "a calculated one, made by putting other elements into a structure from the Materials Project or the Crystallography Open Database and relaxing it with the learned potential PET-OMat"}, "ground_state": {"method": "r²SCAN+rVV10", "program": "dft", "energy_above_hull_meV_per_atom": 33, "magnetic_order": "antiferromagnetic"}, "notes_on_the_results": {"notes": ["The gap of these bands, 0.52 eV, is well under HSE06's, 1.33, but HSE06 can overstate the gaps of such compounds, so either may be the nearer.", "The magnetic cell is twice as large as the crystal's primitive cell. That folds the bands, so the next band can be the same one, brought from another wavevector.", "The remaining notes are on the crystal's structure and ground state.", "The crystal's relaxation moved far from the starting structure."], "on_the_method": {"known_error": "We have no test on magnets or on bands as narrow as its electrons' and holes', whose masses depend strongly on the functional, and whose real carriers often hop as small polarons."}}, "run_times": {"this_property": ["r²SCAN+rVV10 single point with band energies, 6 runs (18 atoms, 100 k-points, spin-polarised): from 28 s (bands at 2 k-points) to 2.6 min (bands at 320 k-points) on 16 vCPUs, summing to 7.7 min.", "BoltzTraP2, band interpolation and Boltzmann transport (18 atoms, 8 bands, 594 irreducible k-points): 10 s on 4 vCPUs (AMD EPYC).", "Together these used 2.1 vCPU-hours."]}}